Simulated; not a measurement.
{"formula": "BaZnS2", "space_group": "Pnma", "property": "surface energy and band edges", "of": {"face": "(0 0 1)", "termination": "S, with Ba at 1.06 Å beneath it as cut"}, "method": {"name": "r²SCAN+rVV10 on a slab, with HSE06 for the band edges that are marked so", "program": "dft", "known_error": "In our tests on ten faces, ionisation energies were on average 0.4 eV off in HSE06 and 0.8 in r²SCAN, and up to 1.1 and 1.7 too low (MgO), and seven faces' affinities 0.3 and 0.4 eV off on average, and up to 0.9 and 1.2; the surface energy is untested."}, "notes": ["The cut breaks 14.2 Ba–S (3.18 Å) bonds per nm², for the two new faces together.", "The slab is bare and stoichiometric. A learned potential (PET-OMat) chose its cut and starting positions, from which r²SCAN+rVV10 relaxed it, with its middle held. A reconstruction may have been missed.", "The remaining notes are on the crystal's structure and ground state.", "The gap in r²SCAN+rVV10 is typically 20 to 30% too narrow, by our tests."], "structure": {"cell": {"a": 7.008, "b": 4.023, "c": 13.862}, "sites": [["Ba", "4c", 0.2316, 0.25, 0.1272], ["Zn", "4c", 0.2569, 0.25, 0.8617], ["S", "4c", 0.0125, 0.25, 0.7454], ["S", "4c", 0.2553, 0.25, 0.4494]], "relaxed_in": "r²SCAN+rVV10", "starting_structure": "a calculated one from the Open Quantum Materials Database", "slab": {"atoms": 32, "thickness_A": 27.7, "surface_cell": {"a": 4.02, "b": 7.01, "gamma": 90.0}}}, "values": {"surface_energy_J_per_m2": 0.74, "ionisation_energy_eV": 5.49, "electron_affinity_eV": 3.32, "ionisation_energy_hse06_eV": 5.88, "electron_affinity_hse06_eV": 3.1, "gap_at_face_eV": 2.18, "tensile_surface_stress_averaged_over_directions_N_per_m": 0.0, "outer_atoms_move_out_from_slab_middle_A": {"S": -0.02}}, "ground_state": {"method": "r²SCAN+rVV10", "program": "dft", "energy_above_hull_meV_per_atom": 27, "magnetic_order": "none"}, "run_times": {"this_property": ["The learned potential PET-OMat, first guess at the structure, which DFT may not use (16 atoms): 13 s on 4 vCPUs (AMD EPYC).", "The learned potential PET-OMat, screening and relaxations of candidate slabs, 3 runs (at most 128 atoms): from 30 s (1 face) to 6.4 min (13 faces) on 16 vCPUs, summing to 8.0 min.", "r²SCAN+rVV10 relaxation in a fixed cell, 7 runs (cell with vacuum): from 8 s (16 atoms, 12 k-points, 5 steps) to 77 s (32 atoms, 8 k-points, 11 steps) on 16 vCPUs, summing to 4.0 min.", "r²SCAN+rVV10 single point, 6 runs (cell with vacuum): from 14 s to 42 s (both of those: 48 atoms, 10 k-points) on 16 vCPUs, summing to 2.4 min.", "r²SCAN+rVV10 single point, 7 runs: from 11 s (16 atoms, 6 k-points, cell with vacuum) to 38 s (32 atoms, 3 k-points, cell with vacuum) on 4 vCPUs (Intel Xeon), summing to 2.7 min.", "r²SCAN+rVV10 single point with band energies, 3 runs (cell with vacuum): from 41 s (32 atoms, 15 k-points, bands at 26 k-points) to 91 s (48 atoms, 10 k-points, bands at 21 k-points) on 16 vCPUs (Intel Xeon), summing to 3.2 min.", "r²SCAN+rVV10 single point with band energies, 2 runs (16 atoms, 30 k-points, bands at 1 k-point): 22 to 23 s each on 4 vCPUs (Intel Xeon).", "HSE06 single point with band energies (16 atoms, 30 k-points, bands at 1 k-point): 26 s on 16 vCPUs (Intel Xeon).", "HSE06 single point, 3 runs (cell with vacuum): from 10 s (16 atoms, 6 k-points) to 49 s (32 atoms, 3 k-points) on 16 vCPUs, summing to 74 s.", "Together these used 5.4 vCPU-hours.", "These runs were for 4 cuts of its faces together."]}}